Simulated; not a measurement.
{"fragment": "PtF5", "formula": "PtF5", "face": "PtSi(011)", "about": "Part of a network of reactions for the thermal atomic layer deposition of PtSi on itself. The slab was cut from the crystal at rev-vdW-DF2's lattice (a = 5.657, b = 3.626, c = 5.967 Å), and is 8.2 Å thick, with its lowest 50% of atoms held and Si outermost. In rev-vdW-DF2 it had the lowest surface energy of 37 endings of 9 low-index faces that aren't polar, each in its smallest cell, at chemical potentials midway between those of the film's equilibria with its two neighbouring solids. In rev-vdW-DF2's tests of this slab with Cl, CO and an adatom, a finer k-mesh than the energies' moved an energy of adsorption by up to 0.02 eV (1.4%), and more held layers by 0.11 eV (9.7%), where the percentages are of those energies' mean size.", "method": "Plane-wave PAW DFT. rev-vdW-DF2 made the structures and vibrations, from starts that learned potentials proposed, and r²SCAN+rVV10, optB88-vdW and RPBE are single points on those structures. optB88-vdW is close kin to rev-vdW-DF2, so their agreement shows little, and RPBE has no dispersion, so it binds large fragments too weakly. A star marks what is adsorbed. Each fragment is alone in its cell on a clean face, where a film that grows is crowded and rough. Energies are electronic, with no zero-point energy unless they say so. The slab is Pt48Si48, with its lowest 48 atoms held, in a cell of 1.58 nm² by 25 Å, with a dipole correction. Its k-mesh is 2×2 shifted for structures and 2×2 shifted for energies, which are extrapolated from a Gaussian smearing of 0.2 eV. Each energy had a search for lower electronic states. rev-vdW-DF2's also tested for a magnet, and the other methods have spin only where it found one. Free molecules and solids were relaxed in rev-vdW-DF2 too, in cells and meshes of their own, and each method has one cutoff for them and the slab. Atoms count as bonded within 1.22 times the sum of their covalent radii plus 0.1 Å, and hollows of different stacking aren't told apart. Wavenumbers are with the slab held still, so by the reduced mass the stretch of a bond to one of its atoms is too low, by up to about half where that atom is much the lighter.", "search": "The learned potential PET-MAD relaxed 112 starts, which were made by docking it at random sites. It then tried 96 changes to the lowest. Another learned potential relaxed 144 more starts. DFT relaxed 4 of the proposed structures.", "known_errors": ["Against 9 binding energies of H, O and small molecules on Ru, Rh and Ir, derived from measurements, the mean absolute error was 0.33 eV (29% of the mean size) in rev-vdW-DF2, 0.49 (43%) in r²SCAN+rVV10, 0.33 (29%) in optB88-vdW and 0.29 (25%) in RPBE. In rev-vdW-DF2, all of them were too strong. RPBE's error is mostly that of NH₃ and two alkanes, which it binds too weakly or not at all. In rev-vdW-DF2, 7 differences between them of over 0.2 eV (0.61 on average) were 25% off, and 100% had the right sign. So rev-vdW-DF2 missed our pass mark (0.2 eV and 25%, with differences under 50% off and 85% right in sign). Trends between faces are barely tested. No measured case had a halogen, a precursor or a large ligand, or was on Mo or a compound.", "In all 26 whole reactions that were checked against tabulated enthalpies (of metal halides, carbonyls and RuO₄), all four methods put the way from the gaseous precursor to the film too far uphill, by a mean 1.6 to 1.9 eV a molecule (47% to 57% of the mean size). Their spread doesn't show this error, and how it's shared among the steps is unknown.", "A random 75 early fragments were searched again, about three times as hard and from another seed. In rev-vdW-DF2 that found a state over 0.1 eV lower (3% of a mean formation energy) in 6 of them, by at most 0.8 eV. The larger ones among them had had about 50 to 65 starts on PET-MAD, where later ones have 112."], "first_starts_that_became_something_else_on_PET-MAD": {"PtF* + 4 F*": 39, "PtF2* + 3 F*": 20, "PtF3* + 2 F*": 18, "PtF4* + F*": 16, "others": 5}, "adsorption_energy_eV": {"reaction": "PtF5(g) → PtF5*", "unpaired_electrons_in_the_gas": 1, "rev-vdW-DF2": -6.39, "r²SCAN+rVV10": -7.06, "optB88-vdW": -6.52, "RPBE": -5.24, "range": "1.82 eV, 29% of their mean size (0.67 eV without RPBE)", "signs": "agree"}, "formation_energy_eV": {"reaction": "Pt(solid) + 5 HF(g) → PtF5* + 2.5 H2(g)", "rev-vdW-DF2": 1.47, "r²SCAN+rVV10": 0.94, "optB88-vdW": 1.03, "RPBE": 2.36, "range": "1.42 eV, 98% of their mean size (0.53 eV without RPBE)", "signs": "agree"}, "desorption": {"about": "Whole, by detailed balance with an ideal gas, assuming that every collision sticks with no barrier, on 15 sites a nm². It may react sooner. The adsorbate's atoms vibrate harmonically on a rigid slab, with imaginary modes and those under 50 cm⁻¹ raised to that, which understates the entropy of what is loosely bound.", "°C": [200, 300, 400], "rev-vdW-DF2_zero_point_change_on_adsorbing_eV": -0.01, "free_energy_of_adsorption_at_10_Pa_eV": {"rev-vdW-DF2": [-5.06, -4.79, -4.53], "r²SCAN+rVV10": [-5.73, -5.46, -5.2], "optB88-vdW": [-5.19, -4.92, -4.66], "RPBE": [-3.91, -3.65, -3.38]}, "log10_rate_constant_per_s": {"rev-vdW-DF2": [-50.2, -38.5, -30.3], "r²SCAN+rVV10": [-57.3, -44.4, -35.3], "optB88-vdW": [-51.6, -39.7, -31.3], "RPBE": [-38.0, -28.4, -21.7], "range": [19.3, 16.0, 13.6], "range_without_RPBE": [7.1, 5.9, 5.0]}}, "in_rev-vdW-DF2": {"bonded": "Pt to 1 Pt; F to 1 Si (×2)", "bonds_to_the_slab_Å": {"Pt1–Pt(s)": [2.71], "F2–Si(s)": [1.68], "F3–Si(s)": [1.69]}, "own_bonds_Å": {"Pt1–F2": 2.26, "Pt1–F3": 2.2, "Pt1–F4": 1.92, "Pt1–F5": 1.93, "Pt1–F6": 2.02}, "bader_charge_e": -1.86, "bader_charges_e": {"Pt1": 1.35, "F2": -0.79, "F3": -0.79, "F4": -0.53, "F5": -0.53, "F6": -0.58}, "work_function_eV": {"clean": 5.07, "with_it": 6.23}, "d_band_centre_of_the_bonded_atoms_when_clean_eV": -3.52, "largest_move_of_a_slab_atom_Å": 0.12, "wavenumbers_cm-1": "22 38 55 80 91 109 113 153 162 192 200 222 284 469 501 509 523 554", "poses_and_their_eV_above_it_on_the_structures_mesh": [["Pt to 1 Pt; F to 1 Si (×2)", 0.0], ["Pt to 1 Si", 1.95]], "structure_Å": "Pt1 0.00 0.00 1.72; F2 0.95 -2.05 1.56; F3 1.90 1.09 1.55; F4 -1.71 -0.87 1.73; F5 -0.80 1.76 1.64; F6 0.20 -0.04 3.73; Pt(s) 0.20 -0.08 -0.98; Si(s) 1.00 -2.22 -0.11; Si(s) 2.19 1.12 -0.12"}, "doubts": ["Some of these results are doubtful; see the notes after them."], "notes_on_the_results": {"doubts": ["In DFT 2 of its 4 starts didn't stay whole, and the lowest of those became PtF* + 4 F*, so this minimum may be a high and short-lived one, whose energy is no guide to how strongly the face binds it."]}, "run_times": ["a search for a fragment's poses with the learned potential PET-MAD (102 atoms): 1,111 s on 16 vCPUs (AMD EPYC).", "relaxations with a learned potential, and not DFT (102 atoms): 37 s on one shared H100.", "rev-vdW-DF2 relaxation of a slab, 5 runs (96 to 102 atoms): 43 to 3,132 s each on 16 vCPUs (AMD EPYC, Intel Xeon).", "rev-vdW-DF2 single point on a slab, with a search for lower electronic states, 3 runs (96 to 102 atoms): 25 to 333 s each on 16 vCPUs (AMD EPYC).", "r²SCAN+rVV10 single point on a slab, with a search for lower electronic states, 2 runs (96 to 102 atoms): 137 to 177 s each on 16 vCPUs (AMD EPYC).", "optB88-vdW single point on a slab, with a search for lower electronic states, 2 runs (96 to 102 atoms): 42 to 49 s each on 16 vCPUs (AMD EPYC).", "RPBE single point on a slab, with a search for lower electronic states, 2 runs (96 to 102 atoms): 25 to 45 s each on 16 vCPUs (AMD EPYC).", "rev-vdW-DF2 force constants of an adsorbate by finite differences in the DFT code (102 atoms): 662 s on 16 vCPUs (AMD EPYC)."]}